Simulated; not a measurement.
{"formula": "Ba2FeGe2O7", "space_group": "P-42_1m", "property": "magnetic ordering temperature, exchange couplings and magnons", "method": {"name": "r²SCAN+U (U = 2.5 eV on Fe) fit to collinear orders' energies, with a classical Monte Carlo", "program": "The DFT code and UppASD 6.0.2", "known_error": "On oxides and fluorides with a U it was mostly too low, and came within a quarter of the measured ordering temperature for 7 of 9 in our first test but only 1 of 11 in a second, where it gave 0.1 to 2 times the measured one, and it was far too high for a ferromagnetic iodide."}, "notes": ["These values belong to the calculated collinear order, which may well not be the real one, and another order would have others.", "The couplings are from the energies of collinear orders, with the relaxed crystal held. 13 runs were made, in cells of up to 48 atoms. The k-meshes have 12 to 27 points.", "The Curie–Weiss temperature is much rougher than an ordering temperature, and can have the wrong sign where couplings compete.", "A coupling's neighbours are the number of such pairs that an atom of its first site has, on average.", "With the same couplings, quantum spins S would have mean-field and Curie–Weiss temperatures (S + 1)/S times as large as these classical ones.", "With a U the couplings and magnons may still be too strong. Classical spins order too low, which can hide that in the temperature.", "The remaining notes are on the crystal's structure and ground state.", "In our tests on oxides, the gap in r²SCAN with a U missed measured ones by 0.5 eV on average, and was about as often too wide as too narrow.", "r²SCAN+U can choose the wrong magnetic order, or give one to a crystal that really has none."], "caution": "Some of these results are doubtful; see the notes after them.", "values": {"neel_temperature_K": 3.5, "mean_field_temperature_K": 8.7, "curie_weiss_temperature_K": -9.4, "model_keeps_the_order": true, "magnon_bandwidth_meV": 1.1, "fastest_magnon_speed_km_per_s": 0.73, "mean_spins_with_what_they_induce_μB": {"Fe": 4.0}, "chief_couplings": [{"pair": "Fe–Fe", "distance_Å": 6.02, "neighbours": 4, "spins": "opposed", "J_meV": -0.59}, {"pair": "Fe–Fe", "distance_Å": 8.52, "neighbours": 4, "spins": "parallel", "J_meV": -0.02}]}, "structure": {"cell": {"a": 8.515, "c": 5.493}, "sites": [["Ba", "4e", 0.1662, 0.6662, 0.4921], ["Fe", "2a", 0, 0, 0], ["Ge", "4e", 0.3615, 0.8615, 0.035], ["O", "2c", 0, 0.5, 0.842], ["O", "4e", 0.3643, 0.8643, 0.7209], ["O", "8f", 0.0794, 0.1879, 0.8186]], "relaxed_in": "r²SCAN+U (U = 2.5 eV on Fe)", "starting_structure": "a calculated one from the Materials Project"}, "ground_state": {"method": "r²SCAN+U", "program": "dft", "energy_above_hull_meV_per_atom": 0, "magnetic_order": "antiferromagnetic"}, "notes_on_the_results": {"notes": ["They are fitted to E = −Σ J e·e over pairs of unit vectors, so a positive J favours parallel spins. There are 4 couplings, out to 8.5 Å, which take in those of longer bonds. Of the couplings, 2 are too small to tell from none, and taken as none. The fit misses the energies by 0.01 meV per spin, where those energies span 2.3 meV per spin.", "All of one atom's couplings add up to: Fe +2.25 meV. In such a sum each counts as positive where it favours this order. In the model, parallel spins lie 2.3 meV per spin above this order, with the structure held.", "In the model this order is stable against every small turn, so no spiral, canting or other order lies lower.", "In one direction its order has next to no stiffness, since its layers or chains are hardly coupled or since couplings cancel, and a lone layer or chain of such spins never quite orders. So the Monte Carlo's figure is only an estimate: the temperature at which the order spreads across the finite sample that was simulated, or across one of its layers. Whether and where the real crystal orders would depend on its anisotropy and on quantum fluctuations, which are left out.", "The magnons are from linear spin-wave theory without anisotropy. The long waves' speed in the slowest direction couldn't be settled.", "The remaining notes are on the crystal's structure and ground state.", "The lowest calculated mixture of competing phases rests on the fitted energy of Fe, with which that metal's compounds are usually off by 0.1 eV for each of its atoms, and seldom by over 0.3. Alloys and other metal-rich compounds of Fe are left out in r²SCAN+U, and one of them might lower the mixture."]}, "run_times": {"this_property": ["r²SCAN+U single point, 2 runs (24 atoms, 24 k-points, spin-polarised): 63 to 64 s each on 4 vCPUs (AMD EPYC).", "r²SCAN+U single point, 11 runs (48 atoms, spin-polarised): from 57 s (3×3×3 k-mesh) to 84 s (16 k-points) on 16 vCPUs, summing to 13 min.", "UppASD, classical Heisenberg Monte Carlo temperature scan with the model's ground state and spin waves (2 spins and 8 couplings per cell, supercells of some thousands of spins): 73 s on 16 vCPUs (AMD EPYC).", "Together these used 3.9 vCPU-hours."]}}